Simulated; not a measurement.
{"formula": "Na2Cu3Ge4O12", "space_group": "P-1", "property": "lattice thermal conductivity", "of": {"temperature_K": 600}, "method": {"name": "the phonons' Boltzmann equation with three-phonon, four-phonon and isotope scattering but none by spins, and wave-like tunnelling between branches, on forces from r²SCAN", "program": "The DFT code, phono3py 4.13 and FourPhonon 1.3, with our own scripts for the force constants", "known_error": "In our test of r²SCAN near 300 K on 7 crystals with such strongly damped phonons, it was typically a factor of 1.4 from the measured value, and mostly too low. None of those was a metal or a magnet, or held hydrogen."}, "notes": ["The conductivity is a mean over directions, for the perfect lattice as it is at 0 K, whether or not that survives to this temperature.", "The force constants were fitted to the forces in 142 randomly displaced supercells, with Born charges found by perturbation theory with PBEsol+U, on the crystal as relaxed in that, with a U of 7 eV on Cu.", "The forces are those of the ferrimagnetic state that was calculated, at 0 K. Heat that the spins carry is left out, and so is their scattering of phonons. That scattering would lower the lattice's part, above all where the spins are disordered. In our test at 300 K, MnF₂, MnO and MnTe, and NiO and Fe₂O₃ with a U, came out at 0.7 to 1.4 times their measured conductivities, but Cr₂O₃ at 3.4 times.", "The strongest bonds set the cubic forces' share, which says little of a loosely held atom.", "The carriers' medians are weighted by the heat that each mode carries, and that of the free path needn't be the product of the other two. These medians follow whichever modes still carry the heat, so more scattering can raise them.", "The carriers' speed along a direction is only its part that way, and the figures that name no direction are of the mean.", "Branches are counted from the lowest at each wavevector.", "The phonons' mesh has 315 wavevectors, and a listed mode's share of the heat is that of all its equivalent wavevectors together. The modes nearest Γ also stand for the longer waves that the mesh misses, so their shares, and those of the lowest frequencies, depend on the mesh. The four-phonon rates are sampled at random, so the lifetime and share of a mode that is scattered mostly that way can be far off.", "Tunnelling between branches is in the conductivity, and is left out of the shares of the heat and of the medians.", "An element's sites are numbered in the order in which the structure lists them.", "The heat capacity and the diffusivity too are the vibrations' alone.", "Wavevectors q are in the reciprocal axes of the conventional cell.", "The remaining notes are on the crystal's structure and ground state.", "r²SCAN can choose the wrong magnetic order, or give one to a crystal that really has none."], "caution": "Some of these results are doubtful; see the notes after them.", "structure": {"cell": {"a": 5.49, "b": 6.261, "c": 7.665, "alpha": 87.75, "beta": 77.62, "gamma": 87.68}, "sites": [["Na", "2i", 0.0892, 0.2467, 0.5949], ["Cu", "1a", 0, 0, 0], ["Cu", "2i", 0.4934, 0.8386, 0.1785], ["Ge", "2i", 0.2447, 0.3964, 0.1823], ["Ge", "2i", 0.3072, 0.7804, 0.6275], ["O", "2i", 0.0632, 0.5964, 0.6802], ["O", "2i", 0.2344, 0.9927, 0.7749], ["O", "2i", 0.2678, 0.171, 0.0517], ["O", "2i", 0.2789, 0.6528, 0.0922], ["O", "2i", 0.298, 0.8826, 0.4159], ["O", "2i", 0.4163, 0.3619, 0.3559]], "relaxed_in": "r²SCAN", "starting_structure": "a measured one from the Crystallography Open Database"}, "values": {"conductivity_W_per_m_K": 1.8, "conductivity_by_axis_W_per_m_K": {"a": 2.1, "b": 1.4, "c": 1.9}, "principal_conductivities_W_per_m_K": [1.0, 2.0, 2.4], "isotopically_pure_conductivity_W_per_m_K": 1.8, "conductivity_in_100_nm_grains_W_per_m_K": 1.6, "conductivity_by_axis_within_one_100_nm_grain_W_per_m_K": {"a": 2.0, "b": 1.3, "c": 1.7}, "frequency_below_which_heat_is_carried_in_100_nm_grains_cm-1": {"50%": 60, "90%": 267}, "percent_of_heat_by_the_lowest_three_branches_in_100_nm_grains": 58, "lattice_thermal_diffusivity_mm2_per_s": 0.58, "isochoric_heat_capacity_MJ_per_m3_K": 3.1, "heat_carriers": {"median_free_path_nm": 6.0, "median_speed_km_per_s": 2.4, "median_lifetime_ps": 2.3, "percent_of_heat_capacity_that_carries_half_the_heat": 0.76}, "heat_carriers_along_the_best_direction": {"median_speed_km_per_s": 1.8, "median_lifetime_ps": 1.5, "percent_of_heat_capacity_that_carries_half_the_heat": 0.9}, "heat_carriers_along_the_worst_direction": {"median_speed_km_per_s": 1.1, "median_lifetime_ps": 2.4, "percent_of_heat_capacity_that_carries_half_the_heat": 0.54}, "frequency_below_which_heat_is_carried_cm-1": {"50%": 52, "90%": 245}, "percent_of_heat_by_frequency_cm-1": {"0 to 50": 49, "50 to 100": 22, "100 to 150": 9, "150 to 200": 6, "200 to 250": 4, "250 to 300": 2, "300 to 350": 1, "350 to 400": 1, "400 to 450": 1, "over 450": 4}, "percent_of_heat_by_branch": {"1": 20, "2": 34, "3": 10, "4": 3, "5": 3, "6": 2, "7 to 63": 29}, "modes_that_carry_the_most_heat": [{"branch": 2, "at": "q = (0, 0, 1/5)", "equivalent_wavevectors": 2, "frequency_cm-1": 28, "speed_km_per_s": 3.1, "lifetime_ps": 17, "percent_of_heat": 3.3}, {"branch": 2, "at": "q = (0, 1/7, 0)", "equivalent_wavevectors": 2, "frequency_cm-1": 21, "speed_km_per_s": 3.2, "lifetime_ps": 18, "percent_of_heat": 3.3}, {"branch": 2, "at": "q = (1/9, 0, 1/5)", "equivalent_wavevectors": 2, "frequency_cm-1": 31, "speed_km_per_s": 3.2, "lifetime_ps": 15, "percent_of_heat": 3.0}, {"branch": 2, "at": "q = (1/9, 0, 0)", "equivalent_wavevectors": 2, "frequency_cm-1": 20, "speed_km_per_s": 3.0, "lifetime_ps": 21, "percent_of_heat": 2.9}, {"branch": 1, "at": "q = (0, 1/7, 0)", "equivalent_wavevectors": 2, "frequency_cm-1": 18, "speed_km_per_s": 2.5, "lifetime_ps": 18, "percent_of_heat": 2.0}, {"branch": 1, "at": "q = (1/9, 0, 0)", "equivalent_wavevectors": 2, "frequency_cm-1": 19, "speed_km_per_s": 2.5, "lifetime_ps": 21, "percent_of_heat": 2.0}, {"branch": 2, "at": "q = (1/9, −1/7, 0)", "equivalent_wavevectors": 2, "frequency_cm-1": 29, "speed_km_per_s": 3.4, "lifetime_ps": 12, "percent_of_heat": 2.0}, {"branch": 3, "at": "q = (0, 0, 1/5)", "equivalent_wavevectors": 2, "frequency_cm-1": 46, "speed_km_per_s": 4.8, "lifetime_ps": 3.6, "percent_of_heat": 1.7}], "heat_capacity_weighted_anharmonic_linewidth_percent_of_frequency": 6.7, "cubic_forces_at_classical_thermal_displacements_percent_of_harmonic": 23, "four_phonon_percent_of_heat_carrying_phonons_scattering": 30, "tunnelling_percent_of_conductivity": 42}, "ground_state": {"method": "r²SCAN", "program": "dft", "energy_above_hull_meV_per_atom": 32, "magnetic_order": "ferrimagnetic", "kind_of_order_is_decided_in_this_method": false}, "notes_on_the_results": {"notes": ["The direction of the lowest principal value lies 32° from the normal to a and c.", "The conductivity would be 34% higher without four-phonon scattering, and unchanged in the relaxation-time approximation.", "Our own correction for the longest sound waves, which phono3py's mesh samples poorly, gives 9% of the conductivity.", "The grains' walls are taken to scatter every phonon. The conductivity in grains includes 0.76 W/(m K) of tunnelling, which was calculated again with the walls' scattering added to the modes' widths. The values by axis within one grain include tunnelling.", "Tunnelling isn't calculated again for the mean values without four-phonon scattering and with one isotope of each element, but is held at 0.76 W/(m K).", "By the fitted force constants, the lowest optical mode at Γ is 66 cm⁻¹, with 58% of its kinetic energy on Ge (33% on Ge1 and 25% on Ge2) and 31% on O (12% on O1); and the lowest mode of the waves that double the cell, at q = (0, 1/2, 0), is 40 cm⁻¹, with 39% of its kinetic energy on Cu (30% on Cu1), 31% on Ge (16% on Ge1 and 15% on Ge2) and 23% on O. A mode can be low because its atoms are heavy, so these shares needn't show which atom is held most loosely.", "At 600 K its phonons are strongly damped. Heat then also shifts their frequencies, which is left out, and can change the value by a third or more.", "A separate calculation of its harmonic spectrum, by frozen waves, found no imaginary mode at its own wavevectors.", "The remaining notes are on the crystal's structure and ground state.", "The magnetic order is undecided, since the lowest states are too close to rank with confidence.", "The gap depends on the order: in r²SCAN and on the same k-points, another state, with opposed spins and no net moment, has a gap that is 0.14 eV wider.", "Without a U, the gap in r²SCAN of a compound with moments on an open d shell can be several times too narrow."]}, "run_times": {"this_property": ["Drawing of randomly displaced supercells: 3 s on 4 vCPUs (AMD EPYC).", "r²SCAN single point, 146 runs (spin-polarised): from 16 s (84 atoms, 4 k-points) to 2.1 min (105 atoms, 18 k-points) on 16 vCPUs, summing to 2.0 h.", "PBEsol+U single point, 4 runs (21 atoms, spin-polarised): from 7 s (24 k-points, light settings) to 22 s (40 k-points) on 4 vCPUs (AMD EPYC), summing to 57 s.", "PBEsol+U single point (21 atoms, 160 k-points, spin-polarised): 31 s on 16 vCPUs (Intel Xeon).", "PBEsol+U search for the lowest filling of the orbitals, 2 runs (21 atoms, 12 k-points, spin-polarised, light settings): 7 to 15 s each on 4 vCPUs (AMD EPYC).", "PBEsol+U relaxation (21 atoms, 40 k-points, spin-polarised, 7 steps): 22 s on 16 vCPUs (Intel Xeon).", "PBEsol+U single point with band energies, 3 runs (21 atoms, 160 k-points, spin-polarised): from 27 s (bands at 15 k-points) to 58 s (bands at 157 k-points) on 16 vCPUs (Intel Xeon), summing to 1.9 min.", "PBEsol+U DFPT permittivity and Born charges with their ground state (21 atoms, 60 k-points, further k-points of its own for the field's response, spin-polarised): 2.1 min on 16 vCPUs (Intel Xeon).", "phono3py and FourPhonon, phonon Boltzmann transport with three-phonon scattering and randomly sampled four-phonon processes, after a fit of force constants to given forces (21 atoms, 315 three-phonon q-points): 18 min on 16 vCPUs (AMD EPYC).", "Together these used 39 vCPU-hours."]}}